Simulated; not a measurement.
{"formula": "Nb4V2Si3C3", "space_group": "C2/c", "property": "Bader charges", "method": {"name": "r²SCAN, with Bader's analysis of the density", "program": "our DFT code", "known_error": "In our tests on over 100 crystals, our DFT code's and VASP's mean charges of an element differed by 0.01 e in the median, and by about 0.3 e at most, in perchlorates, where our DFT code's match a calculation with all the electrons."}, "notes": ["A Bader charge is not an oxidation state: in a salt it's usually smaller, and in an alloy it also counts how the atoms share the space.", "Our own script averages the atoms' charges, and gives any maximum of the density on a bond between two like atoms of a non-metal or metalloid to those atoms.", "Electrons between the atoms, as in an electride, count as an atom's unless the density has a maximum there."], "caution": "The crystal's structure or ground state is in some doubt; see the notes after the results.", "structure": {"cell": {"a": 9.347, "b": 5.391, "c": 12.723, "beta": 104.16}, "sites": [["Nb", "8f", 0.1167, 0.082, 0.1007], ["Nb", "8f", 0.2157, 0.084, 0.3993], ["V", "8f", 0.0564, 0.4155, 0.9159], ["Si", "4e", 0, 0.8659, 0.25], ["Si", "8f", 0.1415, 0.4425, 0.2504], ["C", "4c", 0.25, 0.25, 0], ["C", "8f", 0.0816, 0.2554, 0.5]], "relaxed_in": "r²SCAN", "starting_structure": "a calculated one from the Open Quantum Materials Database"}, "values": {"mean_charges_e": {"Nb": 1.37, "V": 1.23, "Si": -0.86, "C": -1.8}, "mean_basin_volumes_Å3": {"Nb": 12.8, "V": 8.9, "Si": 17.8, "C": 11.1}}, "ground_state": {"method": "r²SCAN", "program": "our DFT code", "energy_above_hull_meV_per_atom": 68, "magnetic_order": "antiferromagnetic", "kind_of_order_is_decided_in_this_method": false}, "notes_on_the_results": {"notes": ["The remaining notes are on the crystal's structure and ground state.", "The magnetic order is undecided, since the lowest states are too close to rank with confidence. DFT often gives a metal weak moments that the real one lacks, so this one's may not be real."]}, "run_times": {"this_property": ["Our DFT code, r²SCAN single point with Bader charges (48 atoms, 144 k-points, spin-polarised): 5.7 min on 16 vCPUs (Intel Xeon)."]}}